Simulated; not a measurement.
{"formula": "LaGaO3", "space_group": "Pnma", "property": "barrier to an ion's migration", "of": {"ion": "La", "charge": 3, "mechanism": "vacancy", "path": "the easiest"}, "method": {"name": "r²SCAN in a supercell, on paths from nudged elastic bands in the learned potential PET-MAD", "program": "The DFT code, with UPET 0.3.1 and ASE 3.30 for the paths", "known_error": ""}, "notes": ["The barrier is the least energy, above the lowest form of one isolated vacancy, at which the hops that were found join into an endless path. The energy to make the vacancy, its binding to other defects, and zero-point motion are left out.", "The supercell has 80 atoms and repeats every 11.0 Å, with the crystal's lattice held. The vacancy is made by removing La³⁺, against a uniform background charge, so no polaron goes with it. A real vacancy may take a lower charge than that.", "The potential's own figures and the size corrections come from structures that the learned potential PET-MAD relaxed and DFT didn't. The potential was trained on r²SCAN, and has no notion of charge.", "Each energy has its own size correction, for the strain between the defect and its periodic copies, which the potential finds in a cell of 320 atoms. By a sum over point charges, the charge's interaction with its copies makes the barrier too high by about 1.9 eV divided by the static permittivity, which wasn't calculated.", "Fixed settings of the search for hops, unless a run says otherwise: BFGS relaxes the defect's forms to 0.015 eV/Å or for 150 steps, whichever comes first. Each hop is first relaxed halfway along, in up to 5 of the roomiest ways past the atoms in between. Only hops that may bear on a barrier, and a few more, get a band, by one of those ways. Another way gets one only if its middle lies below that band's top, so a lower way can be missed. A band starts with 5 to 9 images between its ends, and has springs of 1 eV/Å² and the improved tangent. FIRE moves it to 0.3 eV/Å or for 25 steps, and then, with its top image climbing and looser limits for the others, to 0.04 eV/Å or for 80 steps. A band that passes a resting place is split there. A top image that hasn't settled is then moved on its own, by BFGS. A hop is given up if its ends relax to other places, if over 0.12 eV/Å is left on its top image, or if an atom jumps over 2.2 Å between images. In a larger cell BFGS relaxes each form and saddle to 0.01 eV/Å or for 110 steps, with a saddle kept from moving along its unstable mode, or along its band if none is found. It counts as lost there if its fastest atom's distance to one of its 4 nearest neighbours changes by over 0.3 Å. Any band still running 120 minutes into the search is stopped, and so is any relaxation at 180 minutes.", "Fixed settings of the denser bands in PET-MAD: up to 12 hops that still have no saddle, and may decide the easiest path or the barrier that was asked for, get such bands from two starts, and keep the lower. Those have 7 to 35 images between their ends, whatever number the run has set, and springs of 5 eV/Å². FIRE moves them whole for up to 250 steps, and only then do their top images climb, by BFGS. They are given up 220 minutes into the search, and in this potential the search's other two limits on time are 180 minutes longer than usual.", "Fixed settings of DFT's correction of a hop: it takes up to 10 quasi-Newton steps, which start from the potential's force constants and move no atom over 0.2 Å. They end once the next is predicted to change the energy by under 0.02 eV, or 0.06 after the last that is allowed, and that change is added. A saddle whose first forces reach 0.15 eV/Å (rms) is also tested by a step off it, if any step is left.", "The remaining notes are on the crystal's structure and ground state.", "The gap in r²SCAN is typically 20 to 30% too narrow, by our tests."], "caution": "Some of these results are doubtful; see the notes after them.", "structure": {"cell": {"a": 5.501, "b": 7.782, "c": 5.523}, "sites": [["La", "4c", 0.0203, 0.25, 0.4947], ["Ga", "4a", 0, 0, 0], ["O", "4c", -0.0086, 0.25, 0.9307], ["O", "8d", 0.2262, 0.5371, 0.7267]], "relaxed_in": "r²SCAN", "starting_structure": "a measured one from the Crystallography Open Database"}, "values": {"barrier_eV": 3.52, "path_crosses_the_crystal": "along b", "hops_calculated_in_DFT": [{"between": "two La sites", "length_Å": 3.9, "saddle_above_the_lowest_form_eV": 3.52}, {"between": "two La sites", "length_Å": 3.94, "direction": "along ⟨101⟩", "saddle_above_the_lowest_form_eV": 3.83}, {"between": "two La sites", "length_Å": 3.86, "direction": "along ⟨101⟩", "saddle_above_the_lowest_form_eV": 3.89}], "neighbours_of_the_moving_ion": {"at_the_limiting_saddle": "4 O at 2.25 to 2.28 Å and 4 Ga at 2.95 Å", "nearest_other_atom_there": "O at 2.98 Å", "nearest_O_there_had_they_not_moved": "1.79 to 2.16 Å", "nearest_O_when_it_is_on_its_lattice_site": "8 at 2.41 to 2.81 Å"}, "size_correction_in_the_barrier_eV": -0.14, "by_the_learned_potential_alone": {"barrier_eV": 3.46, "energies_along_the_limiting_hop_without_size_correction_eV": [0.01, 0.42, 1.42, 2.8, 3.61, 2.71, 1.37, 0.42, 0.01], "limiting_hop_bows_by_Å": 0.0}}, "ground_state": {"method": "r²SCAN", "program": "dft", "energy_above_hull_meV_per_atom": 0, "magnetic_order": "none"}, "notes_on_the_results": {"notes": ["On the potential's vacancy and saddle, r²SCAN found forces of 0.10 eV/Å (rms). Relaxing them in r²SCAN moved atoms by up to 0.08 Å. That took 1 step for the vacancy and 1 step for the saddle.", "Joining hops into one network in all three directions takes 3.83 eV, by a calculation that rests partly on structures which only the potential relaxed.", "The potential's own barrier is rough, as any over 3 eV is, since a potential learns few cells that are so squeezed.", "In the supercell the potential has 3.61 eV for the saddle that limits its own easiest path, and on the same structures, with no atom moved, a second potential, PET-OMat, has 3.47 eV.", "The search follows a limited number of forms and hops, and can miss a lower path. Of 7 candidate hops, 3 were followed to a saddle. The search dropped 4 of the 7 beforehand, for lying over about 5 eV halfway or for sliding to another resting place."]}, "run_times": {"this_property": ["The learned potential PET-MAD, relaxations and nudged elastic bands for a vacancy's hops, then single points of the smaller cell in PET-OMat (79 atoms, at least 3 paths, minima and saddles relaxed again with 319 atoms): 3.5 min on 16 vCPUs (Intel Xeon).", "The learned potential PET-MAD, finite-difference Hessian to precondition DFT's steps, 4 runs (79 atoms): 71 s to 1.7 min each on 4 vCPUs, summing to 5.5 min.", "r²SCAN single point, 5 runs (79 atoms, 1 k-point, charged cell): 14 to 27 s each on 4 vCPUs (AMD EPYC), summing to 1.7 min.", "r²SCAN single point, 3 runs (79 atoms, 1 k-point, charged cell): 19 to 23 s each on 4 vCPUs (AMD EPYC), summing to 61 s.", "Together these used 90 vCPU-minutes."]}}